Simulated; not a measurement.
{"material": "amorphous SiO₂/largely crystalline HfO₂ with an oxide layer of 75% Pb and 25% Sr", "family": "dipole layers between amorphous silica and largely crystalline hafnia", "design": {"dopant": "Pb", "codopant": "Sr", "share": 25}, "added_cations_1e14_per_cm2": {"Pb": 5.44, "Sr": 1.81}, "method": "Learned potentials made this structure. NEP89 quenched the two films, and PET-MAD relaxed them, and then, with every mass set to 25 u, melted the middle of the stack at 5000 K, held it at 3200 K for 4.5 ps, cooled it to 1400 K in 9 ps and then to 100 K, and relaxed it. r²SCAN at 500 eV (PAW, Γ point, dipole correction) then relaxed it for up to 12 steps, towards 0.12 eV/Å. Atoms tagged 0 stayed where the potentials put them, and those tagged 2 moved as one body. The undoped stacks' and crystalline oxides' values were calculated beforehand in the DFT code, with the same PAW files. A threshold shift is the vacuum step of a blank, which is the same stack with a layer of HfO₂, less this stack's.", "check_against_measurements": "This method missed its check: for six elements, differences between mean shifts were 0.32 V off, where 0.25 was allowed and predicting no change gives 0.44. That supports a large change's direction, and not its size. The other quantities are unchecked. No measured shift was compared for Pb. Measured with Sr alone, in other stacks: the most negative of five caps of unknown dose (Kirsch et al., Applied Physics Letters, 2008), whose shifts were 0.25 to 0.6 V in size (Sivasubramani et al., VLSI Symposium 2007).", "limits": "There is no silicon channel, gate metal or fixed charge, and the layer was put at the interface by hand. The potentials have no explicit long-range electrostatics. PET-MAD's energies favour large dipoles more than r²SCAN's do, so it probably exaggerates differences between layers. The slab's free faces can set its gap. The melt's height is fixed by an assumed volume for each oxide, which the added thickness mostly repeats.", "note": "This is one small glass. Its step scatters from glass to glass by 0.6 to 1.2 V, depending on the layer, so only the mean of many is a prediction. A state's shares are as the DFT code divides it among the atoms, and another division would give other shares.", "zero_of_the_shifts": "The blank only adds HfO₂ to HfO₂, which should shift nothing, yet its vacuum step lies 0.26 ± 0.05 V from that of the stack with no layer, for an unknown cause. So the zero of these shifts is unsure by about that much, and those from the blank were mostly more negative than the measured ones.", "threshold_shift_of_all_cells_V": {"mean": -1.01, "standard_error": 0.082, "cells": 128, "mean_from_the_stack_with_no_layer": -0.745}, "r2SCAN": {"vacuum_step_hafnia_less_silica_eV": 0.36, "slab_gap_eV": 2.128, "highest_filled_state_shares": {"Si": 0.02, "O": 0.73, "Hf": 0.02, "Pb": 0.23, "Sr": 0.0}, "lowest_empty_state_shares": {"Si": 0.02, "O": 0.36, "Hf": 0.0, "Pb": 0.62, "Sr": 0.0}, "threshold_shift_V": -1.779, "largest_force_left_eV_per_angstrom": 0.07, "dopants": {"Pb": {"effective_coordination_number": 3.87, "oxygen_bond_angstrom": 2.388, "share_of_its_oxygens_on_Si": 0.7, "share_of_its_oxygens_on_Hf": 0.35}, "Sr": {"effective_coordination_number": 4.89, "oxygen_bond_angstrom": 2.49, "share_of_its_oxygens_on_Si": 0.82, "share_of_its_oxygens_on_Hf": 0.27}}, "Si_O_Si_bridges": 41, "oxygens_on_one_Si": 14, "O_O_bonds": 0}, "structure_from_the_learned_potentials": {"cell_angstrom": [10.5, 10.5, 29.0], "elements": "Si O O Si Si Si Si O O Si Si O Si O O O O O O Si O O Si O O O O Si O Si O Si O O O O O O Si O O O Si O Si O Si Si O Si O Si Si O O Si O O O O O O O Si O Si O O O O O O O O O Hf Hf Hf O O O Hf O Hf O Hf O Hf Hf Hf O O O Hf O O Hf Hf O O Hf Hf O O O Hf O O Hf O O Hf O O O O O Hf Hf O O Hf O O Hf O O Hf Hf O O O O O O O O O O O Hf O O O Pb O O Pb Pb O O Pb O O O Sr Pb Pb O Sr", "tags": "0001100000110101011101100110010111110111010011111000110111100100101010101212122222122221221121121121212111221112112121221122122221112112112111221111111111111111", "positions_angstrom": [[0.76, 0.581, 5.708], [4.452, 4.374, 7.874], [8.65, 3.185, 6.597], [8.677, 5.048, 12.483], [10.204, 3.901, 10.235], [4.683, 7.5, 6.407], [5.706, 1.906, 5.8], [0.191, 9.733, 6.414], [2.17, 0.05, 5.055], [8.631, 1.666, 6.008], [6.84, 6.836, 10.677], [3.769, 3.803, 10.398], [9.533, 9.768, 7.557], [0.751, 8.221, 16.473], [4.379, 6.017, 5.794], [8.946, 3.865, 11.305], [1.183, 1.844, 6.633], [2.316, 2.028, 11.656], [0.024, 2.211, 10.147], [8.871, 0.845, 13.405], [5.341, 3.475, 5.535], [5.734, 10.112, 9.058], [4.49, 6.594, 12.72], [3.704, 10.429, 7.31], [3.813, 7.754, 7.763], [4.069, 8.346, 10.21], [10.08, 5.552, 13.101], [9.352, 4.511, 7.2], [2.787, 3.875, 5.897], [10.186, 6.995, 16.597], [4.206, 8.718, 5.417], [5.843, 0.848, 12.606], [10.046, 9.971, 9.073], [7.511, 1.075, 12.306], [8.679, 1.713, 14.722], [8.037, 6.285, 11.597], [7.197, 1.58, 5.257], [6.771, 8.468, 10.738], [3.232, 4.421, 9.002], [5.439, 6.3, 11.324], [8.646, 0.603, 7.25], [0.992, 4.623, 10.74], [1.56, 3.396, 6.844], [2.054, 3.38, 8.389], [3.078, 7.563, 9.172], [9.032, 7.271, 15.507], [0.559, 9.101, 10.122], [3.775, 2.277, 10.916], [1.657, 8.333, 9.194], [7.62, 7.162, 7.556], [9.89, 1.242, 5.014], [4.726, 0.668, 8.34], [5.396, 9.234, 10.419], [5.02, 2.162, 11.974], [8.622, 8.436, 7.553], [0.865, 1.346, 11.323], [7.12, 6.64, 9.049], [3.939, 1.366, 9.572], [2.89, 6.68, 12.412], [9.582, 4.357, 8.796], [0.354, 4.46, 6.565], [10.26, 8.246, 11.131], [4.675, 0.869, 5.08], [4.265, 4.461, 6.249], [10.215, 1.288, 12.48], [3.661, 10.243, 5.685], [2.86, 5.964, 9.29], [8.454, 5.859, 6.972], [1.297, 10.39, 10.828], [5.608, 1.663, 7.417], [4.756, 5.369, 13.763], [6.298, 7.531, 6.669], [10.062, 3.17, 18.29], [6.558, 1.558, 23.983], [7.318, 10.372, 18.281], [5.12, 1.557, 22.458], [6.12, 1.535, 18.764], [10.376, 5.053, 22.453], [6.232, 10.306, 22.171], [9.003, 5.052, 23.922], [3.706, 6.813, 21.978], [10.37, 1.557, 22.455], [5.18, 10.234, 11.644], [5.118, 8.559, 22.463], [3.704, 10.31, 21.975], [7.706, 10.306, 23.556], [8.965, 3.297, 21.97], [3.423, 6.776, 19.837], [7.708, 6.805, 23.556], [7.709, 3.302, 23.554], [2.362, 8.595, 20.054], [9.738, 7.25, 18.185], [3.747, 8.562, 23.935], [0.929, 4.908, 18.601], [7.577, 1.546, 20.195], [8.958, 6.807, 21.971], [3.481, 10.294, 19.842], [8.702, 10.286, 19.856], [1.306, 8.558, 23.983], [10.098, 5.095, 20.165], [2.456, 6.807, 23.56], [8.691, 3.273, 19.812], [6.241, 3.306, 22.162], [10.122, 1.557, 20.337], [10.049, 10.395, 18.329], [3.516, 3.307, 19.848], [0.992, 3.305, 22.162], [6.564, 5.053, 23.983], [0.913, 1.534, 18.769], [4.874, 1.551, 20.358], [6.422, 4.832, 16.393], [2.457, 3.305, 23.557], [4.876, 3.219, 18.348], [1.823, 6.759, 18.493], [0.985, 6.807, 22.17], [4.857, 8.559, 20.256], [0.983, 10.308, 22.169], [8.589, 6.84, 19.817], [2.453, 10.308, 23.559], [8.999, 8.557, 23.926], [4.715, 6.774, 18.283], [6.045, 8.545, 18.488], [3.748, 1.558, 23.932], [3.714, 3.304, 21.974], [6.078, 5.048, 18.416], [6.233, 6.808, 22.172], [1.312, 5.054, 23.983], [10.37, 8.558, 22.455], [5.124, 5.054, 22.459], [7.574, 5.0, 19.906], [6.155, 8.738, 16.361], [10.112, 8.588, 20.294], [8.955, 10.308, 21.969], [4.869, 5.04, 20.268], [2.355, 1.553, 20.175], [6.559, 8.556, 23.986], [7.406, 3.089, 18.174], [7.207, 6.825, 18.261], [1.306, 1.56, 23.984], [7.538, 8.577, 20.027], [0.905, 8.661, 18.589], [2.063, 3.229, 18.278], [3.752, 5.056, 23.928], [8.998, 1.552, 23.928], [8.412, 9.782, 16.106], [7.667, 4.594, 13.654], [5.098, 7.906, 13.485], [4.411, 9.393, 15.088], [8.284, 1.31, 10.039], [5.623, 0.571, 14.139], [4.821, 10.39, 18.337], [8.759, 3.72, 16.111], [2.054, 10.383, 18.272], [2.366, 4.975, 20.104], [8.962, 9.786, 13.721], [6.732, 6.759, 15.014], [1.776, 4.778, 12.816], [5.714, 3.609, 14.574], [0.199, 5.444, 16.669], [10.496, 7.942, 13.411]]}, "structure_after_r2SCAN": {"cell_angstrom": [10.5, 10.5, 29.0], "elements": "Si O O Si Si Si Si O O Si Si O Si O O O O O O Si O O Si O O O O Si O Si O Si O O O O O O Si O O O Si O Si O Si Si O Si O Si Si O O Si O O O O O O O Si O Si O O O O O O O O O Hf Hf Hf O O O Hf O Hf O Hf O Hf Hf Hf O O O Hf O O Hf Hf O O Hf Hf O O O Hf O O Hf O O Hf O O O O O Hf Hf O O Hf O O Hf O O Hf Hf O O O O O O O O O O O Hf O O O Pb O O Pb Pb O O Pb O O O Sr Pb Pb O Sr", "tags": "0001100000110101011101100110010111110111010011111000110111100100101010101212122222122221221121121121212111221112112121221122122221112112112111221111111111111111", "positions_angstrom": [[0.76, 0.581, 5.708], [4.452, 4.374, 7.874], [8.65, 3.185, 6.597], [8.697, 4.949, 12.359], [10.321, 3.849, 10.156], [4.683, 7.5, 6.407], [5.706, 1.906, 5.8], [0.191, 9.733, 6.414], [2.17, 0.05, 5.055], [8.631, 1.666, 6.008], [6.79, 6.784, 10.631], [3.784, 3.807, 10.385], [9.533, 9.768, 7.557], [1.068, 8.196, 15.958], [4.379, 6.017, 5.794], [8.986, 3.784, 11.16], [1.183, 1.844, 6.633], [2.338, 1.959, 11.587], [0.073, 2.164, 10.033], [8.943, 0.812, 13.244], [5.341, 3.475, 5.535], [5.721, 10.1, 9.051], [4.455, 6.554, 12.634], [3.704, 10.429, 7.31], [3.813, 7.754, 7.763], [4.05, 8.362, 10.218], [10.113, 5.455, 12.913], [9.352, 4.511, 7.2], [2.787, 3.875, 5.897], [10.57, 6.911, 16.132], [4.206, 8.718, 5.417], [5.886, 0.871, 12.554], [10.081, 9.975, 9.038], [7.547, 1.113, 12.204], [8.722, 1.532, 14.649], [7.963, 6.184, 11.557], [7.197, 1.58, 5.257], [6.748, 8.408, 10.731], [3.226, 4.434, 9.006], [5.368, 6.24, 11.209], [8.646, 0.603, 7.25], [1.09, 4.551, 10.702], [1.56, 3.396, 6.844], [2.054, 3.38, 8.389], [3.078, 7.578, 9.167], [9.347, 7.124, 15.115], [0.521, 9.045, 10.042], [3.79, 2.279, 10.888], [1.69, 8.384, 9.119], [7.62, 7.162, 7.556], [9.89, 1.242, 5.014], [4.726, 0.668, 8.34], [5.402, 9.219, 10.417], [5.069, 2.176, 11.9], [8.622, 8.436, 7.553], [0.866, 1.313, 11.253], [7.097, 6.606, 9.014], [3.937, 1.383, 9.542], [2.836, 6.635, 12.377], [9.582, 4.357, 8.796], [0.354, 4.46, 6.565], [10.247, 8.024, 10.902], [4.675, 0.869, 5.08], [4.265, 4.461, 6.249], [10.252, 1.467, 12.428], [3.661, 10.243, 5.685], [2.849, 5.977, 9.272], [8.454, 5.859, 6.972], [1.189, 10.282, 10.923], [5.608, 1.663, 7.417], [4.751, 5.311, 13.633], [6.298, 7.531, 6.669], [10.479, 3.169, 17.824], [6.976, 1.547, 23.505], [7.723, 10.361, 17.837], [5.537, 1.546, 21.979], [6.53, 1.531, 18.296], [10.793, 5.041, 21.975], [6.65, 10.295, 21.692], [9.42, 5.04, 23.443], [4.124, 6.801, 21.5], [10.788, 1.545, 21.976], [5.214, 10.249, 11.618], [5.535, 8.547, 21.985], [4.122, 10.299, 21.497], [8.123, 10.294, 23.077], [9.382, 3.286, 21.492], [3.809, 6.769, 19.373], [8.126, 6.793, 23.078], [8.126, 3.29, 23.075], [2.757, 8.586, 19.572], [10.192, 7.127, 17.733], [4.164, 8.551, 23.457], [1.339, 4.895, 18.099], [7.984, 1.546, 19.716], [9.376, 6.796, 21.493], [3.88, 10.287, 19.365], [9.121, 10.284, 19.401], [1.724, 8.546, 23.504], [10.518, 5.08, 19.688], [2.873, 6.796, 23.082], [9.122, 3.266, 19.355], [6.659, 3.294, 21.684], [10.534, 1.538, 19.848], [10.448, 10.37, 17.844], [3.909, 3.287, 19.367], [1.409, 3.293, 21.684], [6.981, 5.042, 23.505], [1.32, 1.524, 18.277], [5.274, 1.537, 19.869], [6.721, 4.882, 16.027], [2.875, 3.293, 23.078], [5.278, 3.211, 17.872], [2.271, 6.755, 17.979], [1.402, 6.795, 21.691], [5.253, 8.567, 19.798], [1.4, 10.296, 21.691], [9.024, 6.814, 19.377], [2.871, 10.297, 23.081], [9.416, 8.545, 23.448], [5.134, 6.778, 17.859], [6.465, 8.516, 18.097], [4.166, 1.546, 23.454], [4.131, 3.292, 21.496], [6.484, 5.064, 18.058], [6.651, 6.796, 21.694], [1.729, 5.043, 23.504], [10.787, 8.546, 21.977], [5.542, 5.043, 21.981], [7.989, 4.981, 19.502], [6.512, 8.688, 15.993], [10.531, 8.566, 19.797], [9.372, 10.296, 21.49], [5.261, 5.021, 19.802], [2.749, 1.541, 19.684], [6.976, 8.545, 23.508], [7.81, 3.114, 17.716], [7.633, 6.805, 17.849], [1.723, 1.549, 23.506], [7.969, 8.57, 19.584], [1.315, 8.63, 18.107], [2.483, 3.212, 17.774], [4.169, 5.044, 23.45], [9.416, 1.54, 23.45], [8.835, 9.692, 15.819], [7.712, 4.364, 13.47], [5.11, 7.872, 13.319], [4.604, 9.354, 15.072], [8.11, 1.778, 10.045], [5.705, 0.611, 14.085], [5.22, 10.381, 17.853], [8.994, 3.715, 15.675], [2.46, 10.358, 17.777], [2.761, 4.96, 19.603], [9.144, 9.743, 13.353], [6.997, 6.769, 14.593], [1.807, 4.697, 12.842], [5.64, 3.596, 14.611], [0.697, 5.408, 16.133], [10.782, 7.895, 13.146]]}, "run_times": ["melt and quench of 2 cells with the learned potential PET-MAD, 64 runs (160 atoms): 2,044 to 4,398 s each on 4 vCPUs (AMD EPYC, Intel Xeon).", "r²SCAN relaxation, 128 runs (160 atoms): 132 to 1,260 s each on 16 vCPUs (AMD EPYC, Intel Xeon).", "HSE06 single point, 4 runs (160 atoms): 402 to 963 s each on 16 vCPUs (AMD EPYC, Intel Xeon)."]}